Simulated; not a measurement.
{"formula": "Sr3Ag9Ga2", "space_group": "Immm", "property": "plasma frequency and Fermi velocity", "method": {"name": "r²SCAN", "program": "The DFT code and BoltzTraP2 26.3.1", "known_error": "In our tests on 28 metals, its plasma frequencies missed the measured ones by 13% in the median and were mostly too high, most of all in the magnets Fe and FeSn, at 1.7 and 2.6 times the measured."}, "notes": ["BoltzTraP2 interpolated the bands from 5940 irreducible k-points. The sums over the Fermi surface are at 300 K, without spin–orbit coupling. The plasma frequency is Drude's, unscreened. All electrons are taken to have one mean free path λ, which isn't calculated. Correlations that make electrons heavier are left out."], "structure": {"cell": {"a": 4.668, "b": 10.12, "c": 13.288}, "sites": [["Sr", "2a", 0, 0, 0], ["Sr", "4i", 0, 0, 0.3101], ["Ag", "2d", 0.5, 0, 0.5], ["Ag", "8l", 0, 0.2788, 0.1202], ["Ag", "8l", 0, 0.3582, 0.3279], ["Ga", "4h", 0, 0.2201, 0.5]], "relaxed_in": "r²SCAN", "starting_structure": "a calculated one from the Alexandria database"}, "values": {"plasma_frequency_eV": 4.17, "rms_fermi_velocity_1e5_m_per_s": 6.15, "resistivity_times_mean_free_path_1e-16_ohm_m2": 18.7, "lowest_plasma_frequency_eV": 3.42, "highest_plasma_frequency_eV": 5.09, "resistivity_times_mean_free_path_along_best_axis_1e-16_ohm_m2": 12.8, "resistivity_times_mean_free_path_along_worst_axis_1e-16_ohm_m2": 27.3}, "ground_state": {"method": "r²SCAN", "program": "dft", "energy_above_hull_meV_per_atom": 74, "magnetic_order": "none"}, "notes_on_the_results": {"notes": ["The plasma frequency is 5.09 eV along a, 3.83 along c and 3.42 along b, with a root mean square of 4.17. On their own k-mesh, these sums have 0.40 states per eV and atom at the Fermi level.", "The resistivity times λ is 12.8 × 10⁻¹⁶ Ω m² along a, 21.9 along c and 27.3 along b, with a harmonic mean of 18.7."]}, "run_times": {"this_property": ["r²SCAN single point with band energies, 22 runs (14 atoms, 135 k-points): from 10 s (bands at 54 k-points) to 56 s (bands at 320 k-points) on 16 vCPUs, summing to 15 min.", "BoltzTraP2, band interpolation and Boltzmann transport, 5 runs (14 atoms, 8 bands): from 7 s (54 irreducible k-points) to 20 s (2,022 irreducible k-points) on 4 vCPUs (AMD EPYC), summing to 53 s.", "BoltzTraP2, band interpolation and Boltzmann transport (14 atoms, 8 bands, 5,940 irreducible k-points): 1.7 min on 32 vCPUs (Intel Xeon).", "Together these used 5.0 vCPU-hours."]}}